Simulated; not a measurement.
{"formula": "Sn", "space_group": "Fm-3m", "property": "barrier to an atom's migration", "of": {"atom": "Sn", "mechanism": "vacancy", "path": "the easiest"}, "method": {"name": "a search for hops in the learned potential PET-MAD, which gave no path to be calculated in r²SCAN", "program": "UPET 0.3.1 and ASE 3.30", "known_error": "For vacancies in eight pure metals in our tests, plain r²SCAN missed measured barriers by 0.12 eV on average."}, "notes": ["Within one search, any second potential only recalculates the energies, with no atom moved, and its figures aren't given here.", "The values leave out spin–orbit coupling.", "The remaining notes are on the crystal's structure and ground state.", "r²SCAN puts grey tin, the reference for Sn, about 0.1 eV per atom too far below white tin, the metal (against the real difference in Mehl et al., arXiv:2010.07168). So a metal's formation energy can be about 0.1 eV too high for each Sn atom, as our fit to measured intermetallics also finds, with a wide scatter. That changes its energy above the hull only where elemental Sn is a competing phase."], "caution": "Some of these results are doubtful; see the notes after them.", "values": {"barrier_eV": null}, "structure": {"cell": {"a": 4.781}, "sites": [["Sn", "4a", 0, 0, 0]], "relaxed_in": "r²SCAN", "starting_structure": "a calculated one from the Materials Project"}, "ground_state": {"method": "r²SCAN", "program": "dft", "energy_above_hull_meV_per_atom": 246, "magnetic_order": "none"}, "notes_on_the_results": {"notes": ["No barrier is given, since in the learned potential PET-MAD the atoms round the vacancy rearrange too far for it to be followed from site to site, which can be a sign that the crystal itself is unstable. That rests on structures that the potential relaxed and DFT didn't.", "The remaining notes are on the crystal's structure and ground state.", "The crystal's relaxation began in space group Immm with 1 atom in the primitive cell, and ended within 0.03 Å of the higher symmetry of space group Fm-3m.", "Started from a learned potential's guess instead, DFT relaxes the crystal into another form, with space group I4/mmm and 27.22 Å³ per atom, which is 16 meV per atom lower.", "Another structure of this formula, a measured one (COD 9008568) in space group Fd-3m, lies 246 meV per atom below the crystal."]}, "run_times": {"this_property": ["The learned potential PET-MAD, relaxations and nudged elastic bands for a vacancy's hops, unfinished (47 atoms): 57 s on 16 vCPUs (AMD EPYC)."]}}